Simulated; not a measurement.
{"formula": "BaIn2As2", "space_group": "P6_3/mmc", "property": "orbital make-up of the electronic states", "method": {"name": "r²SCAN+rVV10, with Löwdin's projections of the states", "program": "our DFT code", "known_error": "In our tests on 61 crystals, our DFT code and VASP agreed within 0.05 eV on a centre and 1 point on a share nine times in ten, but another choice of orbitals often changes a share by 10 to 60% of itself, and typically moves a centre by 0.1 eV, or by 0.3 for an early metal's d and 0.7 for a metal's p."}, "notes": ["Our DFT code projects the states on free atoms' orbitals, made orthogonal by Löwdin's method, and our own script averages over energy, so counts and shares are approximate.", "A shell's centre is the mean energy of the middle 80% of its filled states, over all its element's atoms, and its marks are the means around their 10% and 90% points. Its count includes its share of the bonds, so a formally empty shell has one too.", "Energies are from the Fermi level, and states are counted down to −17 eV. A shell may have gaps between its marks, so its centre is a mean and needn't be a level. Weight in a distant band can pull a mark far out, and the centre too.", "Densities of states are of both spins, and are converged to about 5%, except beside narrow peaks and in dips. Those at the Fermi level are averaged over about 0.1 eV, so beside a steep edge they take in its tail.", "The rest of the states lies in shells that aren't named, such as most elements' outer s, or in no orbital, as between the atoms. Most metals' empty p shells aren't projected on, so their neighbours' counts and shares take in part of that weight.", "The empty d shell of Ba is projected on for the shares, and not for the counts.", "The d shell of Ba is wide enough to take in part of the neighbours' states, so its weight at the Fermi level can be too high.", "These states are calculated without spin–orbit coupling, which would split Ba 5p and In 5p."], "caution": "The crystal's structure or ground state is in some doubt; see the notes after the results.", "structure": {"cell": {"a": 4.306, "c": 18.577}, "sites": [["Ba", "2a", 0, 0, 0], ["In", "4f", "1/3", "2/3", 0.1751], ["As", "4f", "1/3", "2/3", 0.6146]], "relaxed_in": "r²SCAN+rVV10", "starting_structure": "a calculated one, made by putting other elements into a structure from the Materials Project or the Crystallography Open Database and relaxing it with the learned potential PET-OMat"}, "values": {"filled_shells": {"Ba 5p": {"electrons_per_atom": 6.0, "centre_eV": -14.11, "lower_mark_eV": -14.4, "upper_mark_eV": -13.0}, "In 5s": {"electrons_per_atom": 1.1, "centre_eV": -6.15, "lower_mark_eV": -10.2, "upper_mark_eV": -3.1}, "In 5p": {"electrons_per_atom": 1.8, "centre_eV": null, "lower_mark_eV": null, "upper_mark_eV": -1.6}, "As 4s": {"electrons_per_atom": 1.6, "centre_eV": -11.0, "lower_mark_eV": -12.8, "upper_mark_eV": -8.0}, "As 4p": {"electrons_per_atom": 4.1, "centre_eV": -2.9, "lower_mark_eV": -6.0, "upper_mark_eV": -1.6}}, "states_at_the_fermi_level_per_eV_per_atom": 0.002, "mean_states_per_eV_per_atom_in_ranges_from_the_fermi_level": {"−1.5 to 0 eV": 0.15, "−0.3 to 0 eV": 0.006, "0 to 0.3 eV": 0.001, "0 to 1.5 eV": 0.35}, "shares_at_the_fermi_level_percent": {"As 4p": 56, "In 5s": 14, "In 5p": 12, "As 4s": 8, "Ba 5d": 3, "the rest": 8}, "states_at_the_fermi_level_per_eV_per_atom_of_its_element": {"Ba 5d": 0.0, "In 5s": 0.001, "In 5p": 0.0, "As 4s": 0.0, "As 4p": 0.002}}, "ground_state": {"method": "r²SCAN+rVV10", "program": "our DFT code", "energy_above_hull_meV_per_atom": 7, "magnetic_order": "none"}, "notes_on_the_results": {"notes": ["Part of In 5p lies far down, among the s bands, which pull its lower mark down to −11.2 eV, and can pull its centre too, which comes out at −4.11 eV, so neither is given as a value.", "Within 1.5 eV of the Fermi level the density of states, per eV and atom and averaged over about 0.1 eV, is highest (1.09) at +1.35 eV. Unaveraged, it is under 0.002, as in a gap or a very light band, from about −0.07 to +0.23 eV.", "The remaining notes are on the crystal's structure and ground state.", "The crystal lies 7 meV per atom above another structure of this formula, one built by analogy with a form of BaIn₂P₂, in space group P2_1/m.", "The ground state's bands, in r²SCAN+rVV10, touch or overlap only slightly, and that functional can close a real gap."]}, "run_times": {"this_property": ["Our DFT code, r²SCAN+rVV10 single point with density of states, 2 runs (10 atoms, 300 k-points, 1,296-point k-mesh for the density of states): 13 to 28 s each on 16 vCPUs.", "Of these, the runs added for the analysis of the shells (methods run: r²SCAN+rVV10) used 3.5 vCPU-minutes.", "Of these, the runs added for the analysis of the Fermi level (methods run: r²SCAN+rVV10) used 7.5 vCPU-minutes.", "A calculation may also rest on runs that weren't added for it."]}}